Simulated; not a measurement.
{"formula": "MgBeO2", "space_group": "Pna2_1", "property": "quasiparticle band gap", "method": {"name": "G₀W₀ from r²SCAN, without phonons or spin–orbit coupling", "program": "dft", "known_error": "In our tests on 11 crystals to which it gave over 7 eV, G₀W₀ from r²SCAN missed the measured band gap by 0.45 eV on average and by up to 0.9, and was too wide in all five oxides and too narrow in three of four fluorides."}, "notes": ["Excitons absorb light below this gap: by some tens of meV in a covalent semiconductor, by up to several tenths of an eV in an oxide, and by 1 to 4 eV where molecular ions or separate groups, such as NO₂⁻ or VO₄³⁻, hold them.", "The DFT code gives the quasiparticle levels, and our own scripts extrapolate them in plane waves and k-points and interpolate them onto a denser mesh of k-points."], "structure": {"cell": {"a": 5.135, "b": 6.017, "c": 4.679}, "sites": [["Mg", "4a", 0.099, 0.1213, 0], ["Be", "4a", 0.0703, 0.6247, 0.0152], ["O", "4a", 0.0468, 0.5982, 0.3634], ["O", "4a", 0.1083, 0.1504, 0.4261]], "relaxed_in": "r²SCAN", "starting_structure": "a calculated one from the Alexandria database"}, "values": {"band_gap_eV": 8.09, "gap_type": "direct", "valence_top_at": "Γ", "conduction_bottom_at": "Γ", "least_direct_gap_eV": 8.09, "numerical_error_eV": 0.1, "quasiparticle_weight_at_valence_top": 0.81, "quasiparticle_weight_at_conduction_bottom": 0.86, "gap_between_the_same_states_in_r²SCAN_eV": 5.57, "gap_between_the_same_states_with_bare_exchange_eV": 15.0}, "ground_state": {"method": "r²SCAN", "program": "dft", "energy_above_hull_meV_per_atom": 103, "band_gap_eV": 5.57, "magnetic_order": "none"}, "notes_on_the_results": {"notes": ["On 32 k-points, with the screening and the empty bands cut off at 100 eV, G₀W₀'s gap is an unconverged 7.43 eV. Extrapolating the mesh, from 16 and 32 points, changes that by −0.02 eV. Extrapolating the basis, by runs with harder PAW files and cutoffs of up to 260 eV on a coarser mesh, and by a remainder that is fitted to higher cutoffs in small cells, changes it by +0.68 eV. The numerical error is about ±0.10 eV, mostly from the basis.", "Leaving out phonons usually makes so wide a gap wider than the real one, but G₀W₀ itself can fall short here, and the two errors then partly cancel: against measured gaps with the phonons' narrowing removed, G₀W₀ from r²SCAN was 0.3 eV too narrow in MgO and 0.9 in LiF."]}, "run_times": {"this_property": ["G₀W₀@r²SCAN quasiparticle energies with their ground state, 6 runs (16 atoms): from 8 s (4 k-points, 376 bands, 100 eV screening cutoff) to 59 s (4 k-points, 1,428 bands, 260 eV screening cutoff) on 4 vCPUs (AMD EPYC), summing to 3.1 min.", "r²SCAN single point with band energies (16 atoms, 72 k-points, bands at 6 k-points): 9 s on 4 vCPUs (AMD EPYC).", "Together these used 13 vCPU-minutes."]}}